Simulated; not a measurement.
{"formula": "SnO2", "space_group": "P4_2/mnm", "property": "vacancy", "of": {"defect": "O vacancy", "charge": 0}, "method": {"name": "r²SCAN supercell, relaxed in a fixed cell", "program": "dft", "known_error": "In 25 pure metals the vacancy's energy was 0.3 eV from the measured one on average and up to 1.1 eV off, and O's in twelve oxides 0.8 eV and up to 1.9; no alloy or metallic compound was checked, and of magnetic compounds only two oxides, whose O vacancies were 0.3 and 0.9 eV too high."}, "notes": ["It is in a supercell of 96 atoms that repeats every 11.5 Å.", "In the compound the chemical potential of O is at most its element's, and wherever it is lower, the vacancy costs less by as much.", "Only the neutral defect was calculated, though in a crystal with a gap a charged one may cost less.", "The values leave out spin–orbit coupling.", "The remaining notes are on the crystal's structure and ground state.", "The gap of an oxide of Zn, Cd, In or tetravalent Sn in r²SCAN is often half the real one."], "structure": {"cell": {"a": 4.76, "c": 3.201}, "sites": [["Sn", "2a", 0, 0, 0], ["O", "4f", 0.3059, 0.3059, 0]], "relaxed_in": "r²SCAN", "starting_structure": "a measured one from the Crystallography Open Database"}, "values": {"formation_energy_with_its_atom_put_in_its_element_eV": 4.55, "the_same_with_no_atom_moved_eV": 4.61, "element_as": "O₂ molecules", "change_of_net_moment_muB": 0.0}, "ground_state": {"method": "r²SCAN", "program": "dft", "energy_above_hull_meV_per_atom": 0, "magnetic_order": "none"}, "notes_on_the_results": {"notes": ["Relaxing moves the nearest atoms: 3 Sn by 0.04 Å inwards on average.", "The crystal's gap in r²SCAN is 1.77 eV, and the vacancy leaves 2.0 electrons in it, about 1.2 eV above the valence band (from 0.8 to 1.3 eV in this cell).", "A learned potential (PET-OMat) gave DFT its first guess, and found no other low minimum by pushing the atoms around this vacancy."]}, "run_times": {"this_property": ["The learned potential PET-OMat, relaxations of a supercell with a vacancy (95 atoms, 1 defect position): 63 s on 16 vCPUs (AMD EPYC).", "r²SCAN relaxation in a fixed cell, 2 runs (4 k-points): 72 s (96 atoms, 3 steps) and 2.5 min (95 atoms, 7 steps) on 16 vCPUs (AMD EPYC).", "r²SCAN single point, 3 runs (95 atoms): from 46 s (3×3×3 k-mesh) to 3.5 min (4 k-points, spin-polarised) on 16 vCPUs, summing to 5.2 min.", "r²SCAN single point, 3 runs: from 2 s (6 atoms, 64 k-points) to 72 s (95 atoms, 4 k-points) on 4 vCPUs (AMD EPYC), summing to 77 s.", "Together these used 2.7 vCPU-hours.", "Its runs, timed or not, include those on the perfect crystal, but not any shared ones behind its element's energy."]}}